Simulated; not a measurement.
{"formula": "Y3Pd12Sn", "space_group": "P4/mmm", "property": "plasma frequency and Fermi velocity", "method": {"name": "r²SCAN", "program": "The DFT code and BoltzTraP2 26.3.1", "known_error": "In our tests on 28 metals, its plasma frequencies missed the measured ones by 13% in the median and were mostly too high, most of all in the magnets Fe and FeSn, at 1.7 and 2.6 times the measured."}, "notes": ["BoltzTraP2 interpolated the bands from 207 irreducible k-points. The sums over the Fermi surface are at 300 K, without spin–orbit coupling. The plasma frequency is Drude's, unscreened. All electrons are taken to have one mean free path λ, which isn't calculated. Correlations that make electrons heavier are left out."], "values": {"plasma_frequency_eV": 3.28, "rms_fermi_velocity_1e5_m_per_s": 5.23, "resistivity_times_mean_free_path_1e-16_ohm_m2": 25.4, "lowest_plasma_frequency_eV": 2.65, "highest_plasma_frequency_eV": 3.56, "resistivity_times_mean_free_path_along_best_axis_1e-16_ohm_m2": 22.3, "resistivity_times_mean_free_path_along_worst_axis_1e-16_ohm_m2": 35.5}, "structure": {"cell": {"a": 4.082, "c": 16.217}, "sites": [["Y", "1a", 0, 0, 0], ["Y", "2g", 0, 0, 0.2526], ["Pd", "1c", 0.5, 0.5, 0], ["Pd", "1d", 0.5, 0.5, 0.5], ["Pd", "2h", 0.5, 0.5, 0.2548], ["Pd", "4i", 0, 0.5, 0.1268], ["Pd", "4i", 0, 0.5, 0.3815], ["Sn", "1b", 0, 0, 0.5]], "relaxed_in": "r²SCAN", "starting_structure": "a calculated one from the Alexandria database"}, "ground_state": {"method": "r²SCAN", "program": "dft", "energy_above_hull_meV_per_atom": 4, "magnetic_order": "none"}, "notes_on_the_results": {"notes": ["The plasma frequency is 3.56 eV in the ab plane and 2.65 along c, with a root mean square of 3.28. On their own k-mesh, these sums have 0.25 states per eV and atom at the Fermi level.", "The resistivity times λ is 22.3 × 10⁻¹⁶ Ω m² in the ab plane and 35.5 along c, with a harmonic mean of 25.4."]}, "run_times": {"this_property": ["r²SCAN single point with band energies, 5 runs (16 atoms, 196 k-points): from 12 s (bands at 40 k-points) to 43 s (bands at 320 k-points) on 16 vCPUs (AMD EPYC), summing to 2.1 min.", "BoltzTraP2, band interpolation and Boltzmann transport, 3 runs (16 atoms, 10 bands): from 5 s (40 irreducible k-points) to 7 s (207 irreducible k-points) on 4 vCPUs (AMD EPYC), summing to 17 s.", "Together these used 34 vCPU-minutes."]}}